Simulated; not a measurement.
{"formula": "Ba2ZrTaS6", "space_group": "R-3m", "property": "orbital make-up of the electronic states", "method": {"name": "r²SCAN, with Löwdin's projections of the states", "program": "our DFT code", "known_error": "In our tests on 61 crystals, our DFT code and VASP agreed within 0.05 eV on a centre and 1 point on a share nine times in ten, but another choice of orbitals often changes a share by 10 to 60% of itself, and typically moves a centre by 0.1 eV, or by 0.3 for an early metal's d and 0.7 for a metal's p."}, "notes": ["Our DFT code projects the states on free atoms' orbitals, made orthogonal by Löwdin's method, and our own script averages over energy, so counts and shares are approximate.", "A shell's centre is the mean energy of the middle 80% of its filled states, over all its element's atoms, and its marks are the means around their 10% and 90% points. Its count includes its share of the bonds, so a formally empty shell has one too.", "Energies are from the valence-band top, and states are counted down to −17 eV. A shell may have gaps between its marks, so its centre is a mean and needn't be a level. Weight in a distant band can pull a mark far out, and the centre too.", "The shares of the highest filled and the lowest empty state are means over any states that are degenerate with them. Those within 0.3 eV can differ, since a flatter band nearby can outweigh that state.", "The rest of the states lies in shells that aren't named, such as most elements' outer s, or in no orbital, as between the atoms. Most metals' empty p shells aren't projected on, so their neighbours' counts and shares take in part of that weight.", "The empty d shell of Ba is projected on for the shares, and not for the counts.", "The d shell of Ba is wide enough to take in part of the neighbours' states, so its weight in the filled states can be too high.", "These states are calculated without spin–orbit coupling, which would split Ba 5p and Ta 5d."], "caution": "The crystal's structure or ground state is in some doubt; see the notes after the results.", "structure": {"cell": {"a": 6.985, "c": 34.858}, "sites": [["Ba", "6c", 0, 0, 0.1272], ["Ba", "6c", 0, 0, 0.2929], ["Zr", "6c", 0, 0, 0.4171], ["Ta", "3a", 0, 0, 0], ["Ta", "3b", 0, 0, 0.5], ["S", "18h", 0.1636, 0.8364, 0.0399], ["S", "18h", 0.164, 0.836, 0.2072]], "relaxed_in": "r²SCAN", "starting_structure": "a calculated one from the Alexandria database"}, "values": {"filled_shells": {"Ba 5p": {"electrons_per_atom": 6.0, "centre_eV": -13.78, "lower_mark_eV": -14.2, "upper_mark_eV": -13.0}, "Zr 4d": {"electrons_per_atom": 2.8, "centre_eV": null, "lower_mark_eV": null, "upper_mark_eV": -1.2}, "Ta 5d": {"electrons_per_atom": 3.7, "centre_eV": null, "lower_mark_eV": null, "upper_mark_eV": -1.3}, "S 3p": {"electrons_per_atom": 4.9, "centre_eV": -3.31, "lower_mark_eV": -5.1, "upper_mark_eV": -1.6}}, "shares_within_0.3_eV_of_the_valence_band_top_percent": {"Ta 5d": 36, "S 3p": 31, "Zr 4d": 26, "Ba 5d": 3, "the rest": 4}, "shares_within_0.3_eV_of_the_conduction_band_bottom_percent": {"Ta 5d": 47, "Zr 4d": 24, "S 3p": 18, "Ba 5d": 6, "the rest": 6}, "shares_of_the_highest_filled_state_percent": {"Ta 5d": 35, "S 3p": 34, "Zr 4d": 26, "Ba 5d": 1, "the rest": 4}, "shares_of_the_lowest_empty_state_percent": {"Ta 5d": 45, "Zr 4d": 27, "S 3p": 14, "Ba 5d": 8, "the rest": 6}}, "ground_state": {"method": "r²SCAN", "program": "our DFT code", "energy_above_hull_meV_per_atom": 41, "magnetic_order": "none"}, "notes_on_the_results": {"notes": ["Part of Zr 4d lies far down, among the s bands, which pull its lower mark down to −11.0 eV, and can pull its centre too, which comes out at −4.25 eV, so neither is given as a value.", "Part of Ta 5d lies far down, among the s bands, which pull its lower mark down to −10.8 eV, and can pull its centre too, which comes out at −4.58 eV, so neither is given as a value.", "The highest energy at which Ba 5p holds most of the states is −13.46 eV, with no empty range between that and the next filled states.", "The remaining notes are on the crystal's structure and ground state.", "In r²SCAN, a gap as narrow as this crystal's is often half the real one, or less."]}, "run_times": {"this_property": ["Our DFT code, r²SCAN single point with density of states, 2 runs (20 atoms, 5×5×5 k-mesh, 10×10×10 k-mesh for the density of states): 52 to 63 s each on 16 vCPUs (Intel Xeon).", "Of these, the runs added for the analysis of the shells (methods run: r²SCAN) used 17 vCPU-minutes.", "Of these, the runs added for the analysis of the band edges (methods run: r²SCAN) used 14 vCPU-minutes.", "A calculation may also rest on runs that weren't added for it."]}}